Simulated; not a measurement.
{"material": "Ag(111) on Mo₂C(110) (ζ-Fe₂N structure)", "family": "metal films on conducting carbides and nitrides", "design": {"metal": "Ag(111)", "substrate": "Mo2C(110)"}, "interface": "Ag(111) on Mo₂C(110) (ζ-Fe₂N structure)", "metal_structure": "fcc", "model": "A clean film on a clean face, at 0 K. It is strained to a common cell with at least six of its atoms to a layer, and never to a smaller one or a multiple of that, even where the two lattices match, so it usually meets the face at many different sites. The work of adhesion is the work to part them, or twice the metal's surface energy if that is less. The contact angle follows from it by the Young–Dupré equation.", "method": "r²SCAN+rVV10 with PAW at 450 eV, in the DFT code. The learned potential PET-MAD searched for the face's reconstruction and the film's placing, and DFT relaxed the lowest that it found, with the ceramic's lower half held and the film's outer layers rigid. There is no dipole correction. Each material's crystal and surface energy, and an insulator's band edges, were calculated once beforehand, and aren't among this design's timed runs.", "check_against_measurements": {"summary": "The work of adhesion was compared with published wetting, mostly read at second hand (Samsonov 1980, Xiao 1996, Nicholas 1998, Frage 2002, and others). Nearly all is of liquid drops, whose works were divided by 0.78, the median ratio of the liquids' measured tensions to the calculated surface energies. Only six pairs on these crystals were scored, too few for a verdict. Changes between Ag, Cu, Co and Ni on TiN were 0.89 J/m² off, against 1.68 for predicting none. The one change of substrate was 2.7 J/m² off, against a single doubtful angle for Co on ZrN, so the least change is supported only for a change of metal. On TiN and TiC, Ag, Cu, Co and Sn came out 0.5 to 1.2 J/m² too high. Pairs that reacted in the laboratory or were disputed were left out, though some are allowed here, such as Co on TiC. The angle was not scored, and the height is unchecked. Those six are all on the rock salt structure. Two that were found later, Cu on Mo₂C and Ag on Ti₂SnC, were missed by 0.1 and 0.2 J/m². The second was calculated to wet fully, so its value is just twice silver's surface energy. The other structures are unchecked, as are films of Sb, Bi and compounds.", "properties": {"work of adhesion": {"bar": "missed, with an error in a change of 1.30 J/m² where at most 0.45 was allowed, on 4 independent changes where 8 were needed", "least_change_taken_as_resolved": "1.5 J/m²"}}}, "work_of_adhesion_J_per_m2": 2.48, "work_to_part_J_per_m2": 2.58, "work_to_part_before_sides_relax_J_per_m2": 2.96, "work_to_part_by_PET_MAD_J_per_m2": 1.98, "given_back_as_sides_relax_J_per_m2": {"film": 0.22, "ceramic": 0.15}, "contact_angle_degrees": 0, "metal_surface_energy_J_per_m2": 1.24, "ceramic_surface_energy_mean_of_both_faces_J_per_m2": 3.33, "first_layer_above_highest_ceramic_atom_angstrom": 2.08, "first_layer_to_nearest_ceramic_atom": {"Ag–Mo": {"least_angstrom": 2.61, "mean_angstrom": 2.81, "film_atoms": 11, "film_atoms_near_the_least": 9, "near_means_within_angstrom": 0.35}, "Ag–C": {"least_angstrom": 2.49, "mean_angstrom": 3.32, "film_atoms": 11, "film_atoms_near_the_least": 2, "near_means_within_angstrom": 0.35}}, "in_the_top_angstrom_of_a_cell_of_the_bare_face": "4 Mo and 2 C", "area_angstrom2": 79.7, "film_principal_strains": [0.0303, -0.0225], "angle_as_laid_between_film_shortest_in_plane_bond_and_face_shortest_repeat_degrees": 13.8, "k_mesh": [3, 3, 1], "crystals": ["Mo₂C is indexed in Pbcn, with a = 4.718 Å, b = 6.040 Å, c = 5.197 Å, as DFT relaxed it. It started from the Materials Project's entry mp-1552, which PET-MAD relaxed first."], "structure_relaxed_by_PET_MAD": {"cell_angstrom": [[-7.664, 0.0, 0.0], [0.0, -10.395, 0.0], [0.0, 0.0, 30.253]], "elements": ["Mo", "Mo", "Mo", "Mo", "Mo", "Mo", "Mo", "Mo", "C", "C", "C", "C", "C", "C", "C", "C", "Mo", "Mo", "Mo", "Mo", "Mo", "Mo", "Mo", "Mo", "Mo", "Mo", "Mo", "Mo", "Mo", "Mo", "Mo", "Mo", "C", "C", "C", "C", "C", "C", "C", "C", "Mo", "Mo", "Mo", "Mo", "Mo", "Mo", "Mo", "Mo", "Mo", "Mo", "Mo", "Mo", "Mo", "Mo", "Mo", "Mo", "C", "C", "C", "C", "C", "C", "C", "C", "Mo", "Mo", "Mo", "Mo", "Mo", "Mo", "Mo", "Mo", "Ag", "Ag", "Ag", "Ag", "Ag", "Ag", "Ag", "Ag", "Ag", "Ag", "Ag", "Ag", "Ag", "Ag", "Ag", "Ag", "Ag", "Ag", "Ag", "Ag", "Ag", "Ag", "Ag", "Ag", "Ag", "Ag", "Ag", "Ag", "Ag", "Ag", "Ag", "Ag", "Ag", "Ag", "Ag", "Ag", "Ag", "Ag", "Ag", "Ag", "Ag", "Ag", "Ag", "Ag"], "positions_angstrom": [[-3.366, -2.988, 5.5], [-3.366, -8.186, 5.5], [-7.199, -4.809, 5.5], [-7.199, -10.007, 5.5], [-0.824, -2.085, 6.356], [-0.824, -7.283, 6.356], [-4.656, -0.514, 6.356], [-4.656, -5.712, 6.356], [-2.696, -1.188, 5.951], [-2.696, -6.386, 5.951], [-6.528, -1.41, 5.952], [-6.528, -6.607, 5.952], [-0.053, -3.892, 7.166], [-0.053, -9.089, 7.166], [-3.885, -3.905, 7.166], [-3.885, -9.102, 7.166], [-1.97, -4.823, 7.127], [-1.97, -10.02, 7.127], [-5.802, -2.974, 7.127], [-5.802, -8.171, 7.127], [-6.932, -0.432, 8.102], [-6.932, -5.63, 8.102], [-3.101, -2.167, 8.102], [-3.101, -7.365, 8.102], [-0.57, -2.992, 8.992], [-0.57, -8.189, 8.992], [-4.404, -4.805, 8.992], [-4.404, -10.002, 8.992], [-5.556, -2.185, 9.909], [-5.556, -7.382, 9.909], [-1.724, -0.414, 9.909], [-1.724, -5.612, 9.909], [-7.485, -1.299, 9.95], [-7.485, -6.497, 9.95], [-3.652, -1.299, 9.95], [-3.652, -6.497, 9.95], [-4.812, -3.903, 10.855], [-4.82, -9.098, 10.85], [-0.981, -3.895, 10.852], [-0.989, -9.095, 10.856], [-6.737, -4.794, 10.899], [-6.745, -9.993, 10.915], [-2.907, -3.003, 10.9], [-2.911, -8.196, 10.914], [-4.06, -0.386, 11.813], [-4.059, -5.595, 11.824], [-0.229, -2.205, 11.816], [-0.233, -7.406, 11.815], [-5.304, -3.021, 12.706], [-5.309, -8.212, 12.706], [-1.483, -4.779, 12.698], [-1.501, -9.965, 12.717], [-6.465, -0.363, 13.661], [-6.454, -5.56, 13.654], [-2.622, -2.226, 13.657], [-2.635, -7.411, 13.699], [-4.544, -1.27, 13.662], [-4.537, -6.476, 13.694], [-0.704, -1.311, 13.67], [-0.709, -6.522, 13.655], [-1.869, -3.818, 14.7], [-1.916, -9.013, 14.748], [-5.703, -3.964, 14.711], [-5.735, -9.178, 14.718], [-7.581, -3.075, 14.552], [-7.62, -8.294, 14.552], [-3.737, -4.707, 14.575], [-3.79, -9.907, 14.552], [-1.23, -0.366, 15.385], [-1.072, -5.506, 15.367], [-4.925, -2.271, 15.378], [-5.172, -7.4, 15.38], [-7.332, -7.064, 17.451], [-12.163, -6.094, 17.703], [-9.499, -5.223, 17.909], [-8.076, -9.766, 17.793], [-5.235, -9.013, 17.706], [-10.171, -8.001, 16.974], [-8.786, -12.793, 17.518], [-6.151, -11.78, 17.669], [-10.946, -10.96, 17.444], [-6.682, -14.657, 17.367], [-11.562, -13.742, 17.716], [-9.058, -6.908, 20.013], [-6.301, -5.854, 19.94], [-11.161, -4.914, 20.127], [-9.828, -9.658, 19.955], [-6.917, -8.672, 20.064], [-11.832, -7.742, 20.008], [-10.437, -12.474, 19.991], [-7.7, -11.516, 20.042], [-12.55, -10.629, 20.015], [-8.327, -14.333, 20.038], [-5.603, -13.438, 19.981], [-10.722, -6.548, 22.4], [-7.935, -5.603, 22.4], [-5.148, -4.658, 22.4], [-11.419, -9.383, 22.4], [-8.632, -8.438, 22.4], [-5.845, -7.493, 22.4], [-12.116, -12.218, 22.4], [-9.329, -11.273, 22.4], [-6.542, -10.328, 22.4], [-10.026, -14.108, 22.4], [-7.238, -13.163, 22.4], [-7.471, -7.178, 24.753], [-12.348, -6.233, 24.753], [-9.561, -5.288, 24.753], [-8.168, -10.013, 24.753], [-5.38, -9.068, 24.753], [-10.258, -8.123, 24.753], [-8.864, -12.848, 24.753], [-6.077, -11.903, 24.753], [-10.955, -10.958, 24.753], [-6.774, -14.738, 24.753], [-11.651, -13.793, 24.753]]}, "structure_relaxed_by_DFT": {"cell_angstrom": [[-7.664, 0.0, 0.0], [0.0, -10.395, 0.0], [0.0, 0.0, 30.253]], "elements": ["Mo", "Mo", "Mo", "Mo", "Mo", "Mo", "Mo", "Mo", "C", "C", "C", "C", "C", "C", "C", "C", "Mo", "Mo", "Mo", "Mo", "Mo", "Mo", "Mo", "Mo", "Mo", "Mo", "Mo", "Mo", "Mo", "Mo", "Mo", "Mo", "C", "C", "C", "C", "C", "C", "C", "C", "Mo", "Mo", "Mo", "Mo", "Mo", "Mo", "Mo", "Mo", "Mo", "Mo", "Mo", "Mo", "Mo", "Mo", "Mo", "Mo", "C", "C", "C", "C", "C", "C", "C", "C", "Mo", "Mo", "Mo", "Mo", "Mo", "Mo", "Mo", "Mo", "Ag", "Ag", "Ag", "Ag", "Ag", "Ag", "Ag", "Ag", "Ag", "Ag", "Ag", "Ag", "Ag", "Ag", "Ag", "Ag", "Ag", "Ag", "Ag", "Ag", "Ag", "Ag", "Ag", "Ag", "Ag", "Ag", "Ag", "Ag", "Ag", "Ag", "Ag", "Ag", "Ag", "Ag", "Ag", "Ag", "Ag", "Ag", "Ag", "Ag", "Ag", "Ag", "Ag", "Ag"], "positions_angstrom": [[-3.366, -2.988, 5.5], [-3.366, -8.186, 5.5], [-7.199, -4.809, 5.5], [-7.199, -10.007, 5.5], [-0.824, -2.085, 6.356], [-0.824, -7.283, 6.356], [-4.656, -0.514, 6.356], [-4.656, -5.712, 6.356], [-2.696, -1.188, 5.951], [-2.696, -6.386, 5.951], [-6.528, -1.41, 5.952], [-6.528, -6.607, 5.952], [-0.053, -3.892, 7.166], [-0.053, -9.089, 7.166], [-3.885, -3.905, 7.166], [-3.885, -9.102, 7.166], [-1.97, -4.823, 7.127], [-1.97, -10.02, 7.127], [-5.802, -2.974, 7.127], [-5.802, -8.171, 7.127], [-6.932, -0.432, 8.102], [-6.932, -5.63, 8.102], [-3.101, -2.167, 8.102], [-3.101, -7.365, 8.102], [-0.57, -2.992, 8.992], [-0.57, -8.189, 8.992], [-4.404, -4.805, 8.992], [-4.404, -10.002, 8.992], [-5.556, -2.185, 9.909], [-5.556, -7.382, 9.909], [-1.724, -0.414, 9.909], [-1.724, -5.612, 9.909], [-7.485, -1.299, 9.95], [-7.485, -6.497, 9.95], [-3.652, -1.299, 9.95], [-3.652, -6.497, 9.95], [-4.807, -3.908, 10.87], [-4.809, -9.098, 10.87], [-0.974, -3.892, 10.869], [-0.975, -9.087, 10.869], [-6.74, -4.778, 10.883], [-6.744, -9.976, 10.886], [-2.909, -3.02, 10.878], [-2.909, -8.214, 10.881], [-4.065, -0.403, 11.808], [-4.057, -5.606, 11.816], [-0.231, -2.19, 11.81], [-0.228, -7.39, 11.817], [-5.345, -3.0, 12.701], [-5.374, -8.201, 12.702], [-1.526, -4.787, 12.703], [-1.528, -9.993, 12.699], [-6.511, -0.358, 13.646], [-6.513, -5.539, 13.639], [-2.673, -2.25, 13.609], [-2.683, -7.422, 13.675], [-4.58, -1.256, 13.644], [-4.594, -6.452, 13.653], [-0.758, -1.323, 13.648], [-0.751, -6.532, 13.654], [-1.941, -3.847, 14.698], [-1.943, -9.077, 14.673], [-5.776, -3.917, 14.696], [-5.794, -9.152, 14.717], [-7.669, -3.058, 14.567], [-7.673, -8.288, 14.578], [-3.833, -4.7, 14.583], [-3.85, -9.906, 14.574], [-1.248, -0.41, 15.369], [-1.152, -5.546, 15.351], [-4.964, -2.222, 15.355], [-5.09, -7.402, 15.341], [-7.278, -7.071, 17.31], [-12.132, -6.098, 17.608], [-9.468, -5.264, 17.867], [-8.064, -9.724, 17.684], [-5.196, -9.07, 17.573], [-10.152, -7.972, 16.837], [-8.79, -12.878, 17.369], [-6.203, -11.791, 17.588], [-10.955, -11.024, 17.325], [-6.651, -14.694, 17.175], [-11.532, -13.798, 17.566], [-9.044, -6.964, 19.888], [-6.294, -5.872, 19.783], [-11.152, -4.931, 19.998], [-9.828, -9.692, 19.815], [-6.883, -8.696, 19.923], [-11.822, -7.769, 19.858], [-10.428, -12.509, 19.825], [-7.713, -11.527, 19.902], [-12.543, -10.663, 19.876], [-8.305, -14.342, 19.913], [-5.589, -13.468, 19.828], [-10.718, -6.557, 22.209], [-7.931, -5.612, 22.209], [-5.144, -4.667, 22.209], [-11.415, -9.392, 22.209], [-8.628, -8.447, 22.209], [-5.841, -7.502, 22.209], [-12.112, -12.227, 22.209], [-9.325, -11.282, 22.209], [-6.538, -10.337, 22.209], [-10.022, -14.117, 22.209], [-7.234, -13.172, 22.209], [-7.467, -7.187, 24.562], [-12.344, -6.242, 24.562], [-9.557, -5.297, 24.562], [-8.163, -10.022, 24.562], [-5.376, -9.077, 24.562], [-10.254, -8.132, 24.562], [-8.86, -12.857, 24.562], [-6.073, -11.912, 24.562], [-10.95, -10.967, 24.562], [-6.77, -14.747, 24.562], [-11.647, -13.802, 24.562]]}, "work_of_adhesion_is_capped": "The calculated work to part is larger than the metal's own work of cohesion, so the work of adhesion is the latter. The work to part is the interface's, and a margin of under about 0.1 J/m² doesn't settle which would break first.", "run_times": ["search of a film's placings with PET-MAD (116 atoms): 79 s on 16 vCPUs (AMD EPYC).", "r²SCAN+rVV10 relaxation of a slab, 5 runs (44 to 116 atoms): 61 to 551 s each on 16 vCPUs (AMD EPYC, Intel Xeon)."]}